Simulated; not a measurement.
{"formula": "Ba2V3O8(OH)", "space_group": "P2_1/m", "property": "lattice thermal conductivity", "of": {"temperature_K": 600}, "method": {"name": "the phonons' Boltzmann equation by relaxation times, with three-phonon and isotope scattering but none by spins, and wave-like tunnelling between branches, on forces from r²SCAN+U", "program": "The DFT code and phono3py 4.13, with our own scripts for the force constants", "known_error": "In our tests near 300 K, some in PBEsol, crystals that were too anharmonic for this method or had imaginary modes came out at 0.3 to 4 times the measured value."}, "notes": ["The forces are those of the antiferromagnetic state that was calculated, at 0 K. Heat that the spins carry is left out, and so is their scattering of phonons. That scattering would lower the lattice's part, above all where the spins are disordered. In our test at 300 K, MnF₂, MnO and MnTe, and NiO and Fe₂O₃ with a U, came out at 0.7 to 1.4 times their measured conductivities, but Cr₂O₃ at 3.4 times.", "Hydrogen's zero-point motion is large, and its effect on the force constants is left out. An element's sites are numbered in the order in which the structure lists them.", "Wavevectors q are in the reciprocal axes of the conventional cell.", "The remaining notes are on the crystal's structure and ground state.", "In our tests on oxides, the gap in r²SCAN with a U missed measured ones by 0.5 eV on average, and was about as often too wide as too narrow.", "r²SCAN+U can choose the wrong magnetic order, or give one to a crystal that really has none."], "caution": "Some of these results are doubtful; see the notes after them.", "values": {"conductivity_W_per_m_K": null}, "structure": {"cell": {"a": 7.887, "b": 6.154, "c": 9.18, "beta": 112.9}, "sites": [["Ba", "2e", 0.2624, 0.25, 0.7546], ["Ba", "2e", 0.6778, 0.25, 0.5878], ["V", "2a", 0, 0, 0], ["V", "2e", 0.0484, 0.25, 0.3339], ["V", "2e", 0.4361, 0.25, 0.1711], ["O", "2e", 0.1934, 0.25, 0.0483], ["O", "2e", 0.2699, 0.25, 0.4577], ["O", "2e", 0.5516, 0.25, 0.0507], ["O", "2e", 0.8243, 0.25, 0.9357], ["O", "2e", 0.9228, 0.25, 0.4447], ["O", "4f", 0.0071, 0.0125, 0.2189], ["O", "4f", 0.498, 0.03, 0.2909], ["H", "2e", 0.7229, 0.25, 0.9731]], "relaxed_in": "r²SCAN+U (U = 1 eV on V)", "starting_structure": "a measured one from the Crystallography Open Database"}, "ground_state": {"method": "r²SCAN+U", "program": "dft", "energy_above_hull_meV_per_atom": 0, "magnetic_order": "antiferromagnetic"}, "notes_on_the_results": {"notes": ["The conductivity isn't settled, since the fitted force constants give imaginary phonons, among them one of 6i cm⁻¹ at q = (0, 0, 1/2) (in the Brillouin zone of P2_1/m), moving the atoms mostly along b, with 60% of its kinetic energy on Ba (49% on Ba1 and 11% on Ba2) and 37% on O (21% on O3), which may be the fit's error or a real instability.", "With the imaginary modes simply left out, phono3py gives 0.85 W/(m K) at 600 K, as a mean over directions, with principal values from 0.64 to 0.98. That is by relaxation times and tunnelling, and without four-phonon scattering. It may be far off, and counts as no value. In our test in DFT, five real crystals with modes of up to 110i cm⁻¹ came out at 0.3 to 1.9 times their measured conductivities.", "Its harmonic spectrum, by frozen waves, leaves it unsettled whether any mode is imaginary. The lowest came out at 6i cm⁻¹ at q = (0, 0, 1/2)."]}, "run_times": {"this_property": ["Drawing of randomly displaced supercells: 3 s on 4 vCPUs (Intel Xeon).", "r²SCAN+U single point, 74 runs (spin-polarised): from 37 s (120 atoms, 3 k-points) to 4.3 min (150 atoms, 9 k-points) on 16 vCPUs, summing to 2.3 h.", "PBEsol+U single point, 3 runs (30 atoms, spin-polarised): from 12 s (24 k-points) to 24 s (100 k-points) on 16 vCPUs (AMD EPYC), summing to 53 s.", "PBEsol+U search for the lowest filling of the orbitals (30 atoms, 9 k-points, spin-polarised, light settings): 1.9 min on 4 vCPUs (AMD EPYC).", "PBEsol+U relaxation (30 atoms, 24 k-points, spin-polarised, 7 steps): 28 s on 16 vCPUs (AMD EPYC).", "PBEsol+U single point with band energies, 2 runs (30 atoms, 100 k-points, spin-polarised): 37 s (bands at 43 k-points) and 61 s (bands at 111 k-points) on 16 vCPUs (AMD EPYC).", "PBEsol+U DFPT permittivity and Born charges with their ground state (30 atoms, 36 k-points, further k-points of its own for the field's response, spin-polarised): 3.0 min on 16 vCPUs (AMD EPYC).", "phono3py, harmonic phonons, after a fit of force constants to given forces (30 atoms, 175 q-points): 5.1 min on 16 vCPUs (AMD EPYC).", "phono3py, phonon Boltzmann transport by relaxation times with three-phonon scattering, after a fit of force constants to given forces (30 atoms, 175 q-points): 8.8 min on 16 vCPUs (Intel Xeon).", "Together these used 43 vCPU-hours."]}}